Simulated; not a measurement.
{"formula": "In2ZrF6", "space_group": "C2/m", "property": "refractive index and optical absorption", "method": {"name": "r²SCAN+rVV10 by independent particles, moved to HSE06's gap, without excitons, local fields, phonons or spin–orbit coupling", "program": "dft", "known_error": "In our tests on 54 crystals with direct gaps over 1.2 eV, it missed the refractive index measured below the gap by 3% on average, while Abbe numbers were about a quarter too high, and absorption near the edge was often only half the measured."}, "notes": ["Local fields would lower the index and the absorption most for light polarised perpendicular to its layers. In our tests on four layered semiconductors, that index less the one within the layers was 0.2 to 0.6 too high, so a large birefringence may be half the real one, and a small one many times too small or of the wrong sign.", "The onsets share the error of HSE06's gap. In our tests on 31 oxides and halides of Zn, Cd, Ga, In, Ge, Sn or Sb, HSE06's gap was nearly always narrower than the measured one, by 0.55 eV on average.", "Coordinates of k are in the reciprocal axes of the conventional cell.", "The remaining notes are on the crystal's structure and ground state.", "The gap of a halide in r²SCAN+rVV10 is typically 25 to 35% too narrow, by our tests."], "values": {"refractive_index_at_long_wavelengths": 1.88, "electronic_permittivity": 3.52, "refractive_index_at_589_nm": 1.98, "refractive_index_at_589_nm_by_polarisation": {"at 49° from c": 1.82, "along b": 1.83, "at 30° from a": 2.26}, "birefringence_at_long_wavelengths": 0.301, "birefringence_at_589_nm": 0.435, "abbe_number": 11, "onset_of_direct_absorption_at_1_per_μm_eV": 3.73, "onset_above_band_gap_eV": 0.47, "onset_of_direct_absorption_at_10_per_μm_eV": 3.75, "direct_absorption_at_589_nm_per_μm": 0, "efficiency_of_an_ideal_solar_cell_0.5_μm_thick_by_direct_absorption_percent": 0.4}, "structure": {"cell": {"a": 6.785, "b": 7.546, "c": 6.791, "beta": 109.5}, "sites": [["In", "4i", 0.3603, 0, 0.6683], ["Zr", "2a", 0, 0, 0], ["F", "4i", 0.3088, 0, 0.0281], ["F", "8j", 0.0492, 0.1864, 0.2216]], "relaxed_in": "r²SCAN+rVV10", "starting_structure": "a calculated one from the Alexandria database"}, "ground_state": {"method": "r²SCAN+rVV10", "program": "dft", "energy_above_hull_meV_per_atom": 68, "magnetic_order": "none"}, "notes_on_the_results": {"notes": ["Every transition is moved up by 0.61 eV, which makes the least direct gap 3.73 eV, as in HSE06. The band gap in HSE06 is 3.25 eV, and without phonons nothing is absorbed between the two.", "The transition across r²SCAN+rVV10's least direct gap, at the zone-boundary point k = (0, 1, 0), is allowed: its Kane energy 2|p|²/m is 2.98 eV, as a mean over polarisations.", "The polarisations' onsets lie close together: their spread, from where one reaches 1 per μm to where all do, is 0.07 eV.", "Up to 11 eV, the mean ε₂, smoothed, has peaks of 7.4 at 3.9 eV, 2.9 at 7.1 eV and 4.0 at 9.0 eV."]}, "run_times": {"this_property": ["HSE06 single point with band energies (9 atoms, 63 k-points, bands at 8 k-points): 17 s on 16 vCPUs (AMD EPYC).", "r²SCAN+rVV10 single point with independent-particle optics, 2 runs (9 atoms, 96 k-points): 17 s (1 k-point for the optics, 22 empty bands) and 4.2 min (38 empty bands) on 4 vCPUs (AMD EPYC).", "Together these used 23 vCPU-minutes."]}}